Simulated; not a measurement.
{"formula": "Cr2IrB2", "space_group": "Pnnm", "property": "magnetic ground state among collinear orders", "method": {"name": "r²SCAN", "program": "dft", "known_error": "On metals of V to Ni other than oxides and halides in our tests, it told rightly whether a magnet has a net moment or is an antiferromagnet in 82 of 96, made strong magnets' net moments 14% too large on average, and gave moments to 13 of 22 that have no magnetic order."}, "notes": ["The moments are spins alone, and a site's is that within a sphere whose radius is about 0.4 of its atom's shortest bond.", "A label such as Cr1 counts that element's sites, in the structure's order.", "The values with spin–orbit coupling rest on a further run, with no atom moved and the spins started along c. All the others leave it out.", "r²SCAN puts the magnetic metals Cr, Fe and Co too low in energy beside many of their compounds, so one that has been made can seem unstable, most of all where that element is among its competing phases.", "r²SCAN can give a metal moments that are too large, or that the real one lacks, and can choose the wrong order."], "caution": "Some of these results are doubtful; see the notes after them.", "structure": {"cell": {"a": 6.988, "b": 9.013, "c": 3.236}, "sites": [["Cr", "4g", 0.0759, 0.1308, 0], ["Cr", "4g", 0.3104, 0.87, 0], ["Ir", "4g", 0.1257, 0.6096, 0], ["B", "4g", 0.3797, 0.2618, 0], ["B", "4g", 0.3824, 0.4586, 0]], "relaxed_in": "r²SCAN", "starting_structure": "a calculated one from the Materials Project"}, "values": {"magnetic_order": "antiferromagnetic", "kind_of_order_is_decided_in_this_method": true, "net_moment_μB_per_formula_unit": 0.0, "site_moments_μB": {"Cr1": [1.75, -1.75], "Cr2": [2.4, -2.4], "Ir": [0.05, -0.05], "B2": [0.05, -0.05]}, "with_spin_orbit": {"sizes_of_spin_moments_μB": {"Cr": {"from": 1.75, "to": 2.39}}}, "without_it_on_the_same_k_points": {"sizes_of_spin_moments_μB": {"Cr": {"from": 1.76, "to": 2.4}}}, "list_of_orders": [{"order": "spins opposed in none of the Cr1–Cr1 pairs at 2.68 Å, all of the Cr1–Cr2 pairs at 2.69 Å, half at 2.78 Å and none of the Cr1–Cr1 pairs at 6.71 Å", "energy_meV_per_magnetic_atom": -177}, {"order": "the ground state's order (spins opposed in all of the Cr1–Cr1 pairs at 2.68 Å, all of the Cr1–Cr2 pairs at 2.69 Å, all at 2.78 Å and all of the Cr1–Cr1 pairs at 6.71 Å)", "energy_meV_per_magnetic_atom": -168}, {"order": "spins opposed in none of the Cr1–Cr1 pairs at 2.68 Å, all of the Cr1–Cr2 pairs at 2.69 Å, half at 2.78 Å and all of the Cr1–Cr1 pairs at 6.71 Å", "energy_meV_per_magnetic_atom": -159}, {"order": "parallel spins", "energy_meV_per_magnetic_atom": 0}]}, "ground_state": {"method": "r²SCAN", "program": "dft", "energy_above_hull_meV_per_atom": 20}, "notes_on_the_results": {"notes": ["By their coarse meshes of k-points, the list's energies can be several meV off.", "Another structure of this formula, one from the Materials Project in space group Cmcm, lies 18 meV per atom below the crystal.", "Spins are opposed in all of the Cr1–Cr1 pairs at 2.59 Å and in all of the Cr1–Cr2 pairs at 2.70 Å.", "This is the lowest state found from 86 collinear starts. The list's distances and energies, per Cr, are from rougher runs with fewer k-points, on one structure close to the final one. With the two compared states relaxed and with the full k-points, this state lies 33 meV per Cr below the state that parallel spins led to. The order that is lowest in the list ends 7.2 meV per Cr above this one. Some spins of a parallel start turned over by themselves, so there is no relaxed parallel state to compare with. The list leaves out further states, from −140 up."]}}